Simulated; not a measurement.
{"formula": "NaPbBrF2", "space_group": "P4mm", "property": "spin–orbit splittings at the band edges", "method": {"name": "r²SCAN with spin–orbit coupling", "program": "dft", "known_error": "In our tests on 11 semiconductors with no atom heavier than tellurium, r²SCAN's split-off energies were typically 5% under the measured ones (in Carrier and Wei, arXiv:cond-mat/0403409), while its gaps are usually too narrow, and its spin splittings have had only one test against measurement (Sakano et al., arXiv:1205.3005)."}, "notes": ["The bands, and so the gap, were made self-consistent with spin–orbit coupling, with no atom moved.", "Coordinates of k are in the reciprocal axes of the conventional cell.", "The remaining notes are on the crystal's structure and ground state.", "Without spin–orbit coupling, the gap in r²SCAN of a halide of Tl or Pb is typically about 10% too narrow.", "With spin–orbit coupling a gap in r²SCAN is usually too narrow, so it needn't be nearer the real one than the gap without."], "structure": {"cell": {"a": 4.114, "c": 6.664}, "sites": [["Na", "1a", 0, 0, 0], ["Pb", "1b", 0.5, 0.5, 0.3343], ["Br", "1a", 0, 0, 0.571], ["F", "2c", 0.5, 0, 0.1372]], "relaxed_in": "r²SCAN", "starting_structure": "a calculated one from the Alexandria database"}, "values": {"r²SCAN_gap_without_the_coupling_eV": 3.78, "r²SCAN_gap_with_the_coupling_eV": 3.38, "valence_top_at": "near k = (0.2, 0.2, 0.5)", "conduction_bottom_at": "near k = (0.01, 0, 0.5)", "valence_spin_splitting_meV": 170, "conduction_spin_splitting_meV": 8, "conduction_spin_splitting_coefficient_α_eV_Å": 0.26}, "ground_state": {"method": "r²SCAN", "program": "dft", "energy_above_hull_meV_per_atom": 11, "magnetic_order": "none"}, "notes_on_the_results": {"notes": ["Without the coupling, neither edge is a threefold level that lies clear of the other bands, so no split-off energy is given.", "Spins at the valence edge: the band's two branches lie 175 meV apart. The edge is a valley away from the k-points at which time reversal makes them meet, so it has no linear coefficient. Of such points the band comes nearest to the edge at X, 97 meV lower, near which its branches part by 2αk, with α of 0.10 eV Å along [1 0 0] and next to nothing across it.", "Spins at the conduction edge: the band's two branches lie 8.3 meV apart. The edge lies 0.016 Å⁻¹ from Z, where time reversal makes them meet, and 2.0 meV lower than the band there. Near Z they part by 2αk, with a linear coefficient α of 0.26 eV Å across [0 0 1] and next to nothing along it. The spins circle round the point at right angles to k, in Rashba's pattern. Their component along any one axis makes up at most 50% of their squared length, with each direction of k weighted by its splitting squared. Rashba's pattern makes up 100% of the spins' squared length, with the same weights."]}, "run_times": {"this_property": ["r²SCAN+SOC single point with band energies (5 atoms, 96 k-points, with a search for the band edges over many further k-points): 10 s on 16 vCPUs (Intel Xeon)."]}}